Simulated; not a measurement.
{"formula": "Ag2CdSnTe4", "space_group": "I-42m", "property": "Pockels effect", "method": {"name": "r²SCAN perturbation theory for χ⁽²⁾, the Raman tensors and the Born charges, and r²SCAN+rVV10 finite displacements for the vibrations at Γ, in a clamped cell at 0 K and at low optical frequency", "program": "The DFT code, with our own scripts for combining those by Veithen, Gonze and Ghosez's formula", "known_error": "The error of these figures isn't known, since our tests against measurement counted no such run."}, "notes": ["The remaining notes are on the crystal's structure and ground state.", "r²SCAN+rVV10 puts Cu's and Ag's filled d levels too high, so such a compound's gap is typically 0.6 to 1.1 eV too narrow, and can close.", "With spin–orbit coupling a gap in r²SCAN+rVV10 is usually too narrow, so it needn't be nearer the real one than the gap without."], "caution": "Some of these results are doubtful; see the notes after them.", "structure": {"cell": {"a": 6.414, "c": 12.947}, "sites": [["Ag", "4d", 0, 0.5, 0.25], ["Cd", "2a", 0, 0, 0], ["Sn", "2b", 0, 0, 0.5], ["Te", "8i", 0.2458, 0.2458, 0.3713]], "relaxed_in": "r²SCAN+rVV10", "starting_structure": "a calculated one, made by putting other elements into a structure from the Materials Project or the Crystallography Open Database and relaxing it with the learned potential PET-OMat"}, "values": {"largest_r_pm_per_V": null, "largest_n3r_pm_per_V": null, "largest_n3r_over_the_permittivity_along_the_field_pm_per_V": null}, "ground_state": {"method": "r²SCAN+rVV10", "program": "dft", "energy_above_hull_meV_per_atom": 26, "magnetic_order": "none"}, "notes_on_the_results": {"notes": ["This run failed a check, so its figures are only in these notes, as calculated, and aren't given as values. In r²SCAN+rVV10 the gap is only 0.15 eV, under our limit of 0.3 eV, below which a response of third order may be far off. In r²SCAN+rVV10 the least direct gap is only 0.15 eV, under our limit of 0.7 eV, below which a response of third order depends strongly on the gap, and may not be converged. In r²SCAN+rVV10 the least direct gap is only 0.15 eV, under our limit of 0.3 eV, below which the response to a field may not be converged.", "The electrons' response keeps r²SCAN's own gap, which is about 0.2 eV on its k-mesh, though a mesh can miss the band edges. The cell is clamped, as above its acoustic resonances, so the part that a piezoelectric strain adds is left out.", "r in pm/V, with its electrons' and its ions' parts in brackets, and x, y and z along a, b and c: r₆₃ = +21.3 (+20.4, +0.94), r₄₁ = +19.4 (+20.0, −0.58), and symmetry gives the rest.", "The largest coefficient for any polarisation of the light and direction of the field is 23.2 pm/V, for light polarised at θ = 58° from z and φ = 45° from x, and a field at θ = 49° from z and φ = 45° from x. The clamped permittivity along that field is 14.5.", "Of that coefficient, taken as positive, the electrons give +23.2 pm/V and the ions +0.04. The ions' largest parts come from the vibrations at 133 cm⁻¹ (+1.15 pm/V, with its kinetic energy 53% on Te and 38% on Ag), 175 cm⁻¹ (−0.73 pm/V, with 55% on Sn and 44% on Te) and 148 cm⁻¹ (+0.39 pm/V, with 56% on Te and 43% on Cd).", "The electrons' refractive index n at low frequency is 3.478 for light polarised across c and 3.510 along it. A field E changes the refractive index n by −n³rE/2.", "The product n³r reaches 985 pm/V, for about the same light and field as r.", "The ratio of n³r to the clamped permittivity along the field reaches 68.3 pm/V, for about the same light and field as r.", "Spin–orbit coupling, which this response leaves out, closes the crystal's calculated gap, and if it closes the real one these values don't hold."]}, "run_times": {"this_property": ["r²SCAN DFPT Raman tensors and χ⁽²⁾ with their ground state (8 atoms, 4×4×4 k-mesh, 7×7×7 k-mesh for the density and further k-points of its own for the field's response): 18 min on 16 vCPUs (AMD EPYC).", "r²SCAN+rVV10 finite-difference Γ-point phonons with their ground state (8 atoms, 147 k-points): 81 s on 16 vCPUs (AMD EPYC).", "r²SCAN DFPT permittivity and Born charges with their ground state (8 atoms, 147 k-points, 8×8×8 k-mesh for the density and further k-points of its own for the field's response): 59 s on 16 vCPUs (AMD EPYC).", "Together these used 5.4 vCPU-hours."]}}